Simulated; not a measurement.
{"formula": "C16H16N2O4Zn", "space_group": "P2/c", "property": "band gap", "method": {"name": "HSE06, without phonons or spin–orbit coupling, but for the values that name the coupling", "program": "dft", "known_error": "In our tests on 150 semiconductors to which it gave 1 to 4 eV, HSE06 missed the measured gap by 0.3 eV on average, and was up to about 1 eV too narrow in ionic ones."}, "notes": ["Coordinates of k are in the reciprocal axes of the conventional cell."], "caution": "The crystal's structure or ground state is in some doubt; see the notes after the results.", "structure": {"cell": {"a": 9.106, "b": 5.522, "c": 17.401, "beta": 114.65}, "sites": [["N", "4g", 0.1645, 0.1115, 0.3322], ["H", "4g", 0.043, 0.272, 0.5355], ["H", "4g", 0.0625, 0.1722, 0.4159], ["H", "4g", 0.2443, 0.3615, 0.5586], ["H", "4g", 0.2765, -0.0272, 0.7546], ["H", "4g", 0.2016, 0.1351, 0.6203], ["H", "4g", 0.2386, 0.1244, 0.0229], ["H", "4g", 0.4556, 0.2859, 0.8512], ["H", "4g", 0.4593, 0.3907, 0.07], ["Zn", "2e", 0, 0.3392, 0.25], ["C", "4g", 0.1452, 0.5001, 0.143], ["C", "4g", 0.1624, 0.3058, 0.5862], ["C", "4g", 0.1538, 0.0699, 0.4055], ["C", "4g", 0.2719, 0.0165, 0.8143], ["C", "4g", 0.2503, 0.096, 0.964], ["C", "4g", 0.3706, 0.1892, 0.8687], ["C", "4g", 0.3609, 0.233, 0.9458], ["C", "4g", 0.4584, 0.41, 0.0076], ["O", "4g", 0.059, 0.4372, 0.6823], ["O", "4g", 0.2072, 0.2973, 0.1473]], "relaxed_in": "r²SCAN+rVV10", "starting_structure": "a measured one from the Crystallography Open Database"}, "values": {"band_gap_eV": 3.6, "gap_type": "indirect, but nearly direct", "valence_top_at": "zone-boundary point k = (0, 0.5, 0)", "conduction_bottom_at": "zone-boundary point k = (0.5, 0.5, 0)", "least_direct_gap_eV": 3.61, "least_direct_gap_at": "zone-boundary point k = (0.5, 0.5, 0)", "band_gap_with_spin_orbit_eV": 3.6}, "ground_state": {"method": "r²SCAN+rVV10", "program": "dft", "energy_above_hull_meV_per_atom": 174, "band_gap_eV": 2.54, "magnetic_order": "none"}, "notes_on_the_results": {"notes": ["Spin–orbit coupling doesn't change the gap in r²SCAN on this structure, and so is taken not to change HSE06's.", "The remaining notes are on the crystal's structure and ground state.", "The crystal's relaxation moved far from the starting structure.", "Its volume ends 8% smaller than in the measured structure from which it began. The calculation leaves out thermal and zero-point expansion."]}, "run_times": {"this_property": ["HSE06 single point with band energies (78 atoms, 12 k-points, bands at 8 k-points): 30 s on 32 vCPUs (AMD EPYC).", "r²SCAN single point, 2 runs (78 atoms): 9 s (12 k-points) and 23 s (60 k-points) on 16 vCPUs (AMD EPYC).", "r²SCAN single point with band energies, 2 runs (78 atoms, 12 k-points, bands at 49 k-points): 27 to 30 s each on 16 vCPUs (AMD EPYC).", "r²SCAN+SOC single point with band energies (78 atoms, 12 k-points, with a search for the band edges over many further k-points): 32 s on 16 vCPUs (AMD EPYC).", "Together these used 48 vCPU-minutes.", "Of these, the runs added for a study of the band edges with spin–orbit coupling (methods run: r²SCAN, r²SCAN+SOC) used 32 vCPU-minutes.", "A calculation may also rest on runs that weren't added for it."]}}